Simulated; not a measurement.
{"formula": "La2Pd3AlSn4", "space_group": "P-4m2", "property": "optical response and colour of a metal", "method": {"name": "r²SCAN", "program": "dft", "known_error": "In our tests on 21 metals, its reflectance near 633 nm missed the measured one by 4 percentage points in the median, but by 19 to 28 in copper, TiN and AuAl₂, and in an earlier test by 38 in VN."}, "notes": ["The spectrum is that of independent particles, without local fields or spin–orbit coupling. The free electrons' damping isn't calculated, but taken as 0.1 eV. The transitions between bands are smeared by 0.1 eV, and their lifetimes, which would smooth peaks and dips, are left out.", "A reflectance is a flat surface's at normal incidence, and the colour is that of its mirror reflection in daylight. They and ε are means over polarisations. The film is free-standing and has that mean ε, and the sunlight is AM1.5G. The sphere is far smaller than the wavelength, and a value for a range is a mean over photon energy.", "r²SCAN misplaces the f levels of La, so the transitions from or to them are unreliable.", "The lowest plasmon is taken as the first energy at which ε₁ rises through zero with an ε₂ under 2, or under 5 if that zero is sharp. The strongest peak of energy loss can lie far higher. Over 8 eV ε₁ often grazes zero, so the plasmon can be many eV wide, and another zero could have counted. Its energy hasn't been tested against measurement."], "structure": {"cell": {"a": 4.445, "c": 11.581}, "sites": [["La", "2g", 0, 0.5, 0.252], ["Pd", "1a", 0, 0, 0], ["Pd", "2g", 0, 0.5, 0.635], ["Al", "1b", 0.5, 0.5, 0], ["Sn", "1c", 0.5, 0.5, 0.5], ["Sn", "1d", 0, 0, 0.5], ["Sn", "2g", 0, 0.5, 0.8612]], "relaxed_in": "r²SCAN", "starting_structure": "a calculated one from the Alexandria database"}, "values": {"unscreened_plasma_energy_of_free_electrons_eV": 4.01, "least_unscreened_plasma_energy_over_polarisations_eV": 2.73, "polarisation_of_plasmon_and_onset": "across c", "lowest_plasmon_eV": 12.92, "interband_onset_eV": null, "reflectance_percent": {"450 nm": 49, "550 nm": 51, "633 nm": 52, "650 nm": 52}, "permittivity_at_633_nm": {"ε1": 1.8, "ε2": 20}, "interband_ε2": {"0.5 eV": 48, "0.75 eV": 22, "1 eV": 19, "1.25 eV": 19, "1.5 eV": 19, "2 eV": 20, "3 eV": 12, "5 eV": 8.2}, "colour_CIELAB": {"L*": 77, "a*": 1, "b*": 2, "C*": 2}, "sunlight_absorbed_by_an_opaque_piece_percent": 46, "daylight_through_a_10_nm_film_percent": 26, "width_of_hyperbolic_range_eV": 0.0, "absorption_of_a_small_sphere_in_water_um2_per_um3": {"400 to 700 nm": 16, "700 to 1350 nm": 6.4}, "mean_interband_ε2_from_800_to_2500_nm": 23}, "ground_state": {"method": "r²SCAN", "program": "dft", "energy_above_hull_meV_per_atom": 71, "magnetic_order": "none"}, "notes_on_the_results": {"notes": ["The free electrons' plasma energy is 4.01 eV (4.5 across c and 2.7 along c). The plasmon is given for light polarised across c, where the crystal conducts best. That polarisation's ε₁ first rises through zero at 1.36 eV, but with an ε₂ of 19 that is too damped to count as a plasmon. The lowest zero that is sharp, or has little loss, is the plasmon at 12.92 eV.", "For light polarised across c, the ε₂ of the transitions between bands is already over 1 at 0.3 eV, the lowest energy that is looked at, so no onset is given. A clear window, in which it stays under 1 just above the plasmon, is looked for only where the plasmon lies under 5 eV.", "At 633 nm, depending on the polarisation, it reflects 55% across c and 48% along c, a contrast of 7 points.", "The absorption of a small sphere of it in water has no strong, clear peak between 0.5 and 5 eV, but rises to 58 μm² per μm³ by 5 eV. The sphere's plasmon needs ε₁ near −3.5 and a small ε₂.", "From 1.99 eV to 3.96 eV, ε₁ is negative for one polarisation and positive for another, and that is the widest of several such stretches. But to count as hyperbolic it has to be larger in size than ε₂ in both, and no such range is 0.05 eV wide. Within that stretch it comes nearest at 2.64 eV, where ε is −2.6 + 14i across c and 4.3 + 17i along c."]}, "run_times": {"this_property": ["r²SCAN single point with independent-particle optics (10 atoms, 256 k-points, 128-point k-mesh for the optics, 173 bands, k·p interpolation between the k-points): 3.6 min on 4 vCPUs (Intel Xeon)."]}}